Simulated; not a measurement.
{"series": "The ions of OsOₙF, in the gas", "what_changes": "the number of O ligands, n", "about": "These values are gathered from the members' own records, and the series may have further members that aren't given here. A pair of members is compared in the methods that have both. The methods disagree on it if two put it in opposite orders, each by more than any stated margin, and it's otherwise too close to tell if one is within that margin. Signs are counted likewise. A percentage is null where the mean size is within the margin. Agreement between methods doesn't show that they're right.", "quantities": [{"quantity": "the vertical ionisation energy, in eV", "methods_and_checks": ["Single points in PySCF, in a triple-zeta basis with diffuse functions (quadruple zeta for CCSD(T)), on ωB97X-D3(BJ) structures, with a shared spin–orbit shift and, unless the value is vertical, zero-point energy. A member may never have been made. The check that follows covers only the members that are marked as within it. On 24 measured vertical ionisation energies of transition metals' compounds (d⁰ and d¹⁰ halides and oxides, metallocenes and two carbonyls), ωB97M-V is off by a mean of 0.22 eV (2.3%), which passes the limit of 5% that was set beforehand, as do its trends."], "members": [{"member": "OsF", "note": "The spin–orbit shift, which is only rough for a transition metal's ions, is 0.33 eV for this value.", "ωB97M-V": 8.93, "PBE0-D3(BJ)": 8.83, "r²SCAN-D4": 8.99, "B2GP-PLYP-D3(BJ)": 8.91, "CCSD(T)": 8.91}, {"member": "OsOF", "note": "In ωB97M-V, OsOF⁺ at the neutral's structure is a mixture of spins (⟨S²⟩ is 0.47, against 0.00 for a pure singlet), and no energy is corrected for that.", "ωB97M-V": 9.58, "PBE0-D3(BJ)": 9.5, "r²SCAN-D4": 9.25, "B2GP-PLYP-D3(BJ)": 9.39, "CCSD(T)": 9.43}, {"member": "OsO2F", "note": "In ωB97M-V, OsO2F⁺ at the neutral's structure is a mixture of spins (⟨S²⟩ is 0.19, against 0.00 for a pure singlet), and no energy is corrected for that.", "ωB97M-V": 10.6, "PBE0-D3(BJ)": 10.54, "r²SCAN-D4": 10.3, "B2GP-PLYP-D3(BJ)": 10.29, "CCSD(T)": 10.32}, {"member": "OsO3F", "note": "ωB97M-V is 0.67 eV from CCSD(T) for this value, so the main value is unsure. CCSD(T) is unsure, since its triples move it by 0.67 eV for this value.", "ωB97M-V": 10.4, "PBE0-D3(BJ)": 10.25, "r²SCAN-D4": 9.86, "B2GP-PLYP-D3(BJ)": 9.28, "CCSD(T)": 9.73}], "agreement": {"margin": 0.05, "all methods": {"on_each_member's_sign": {"agree": 4, "disagree": 0}, "on_each_pair's_order": {"agree": 5, "disagree": 1}}, "PBE0-D3(BJ) against ωB97M-V": {"on_each_member's_sign": {"agree": 4, "disagree": 0}, "on_each_pair's_order": {"agree": 6, "disagree": 0}, "mean_difference": -0.0975, "mean_absolute_difference_as_percent_of_the_mean_size": 1.0, "mean_absolute_difference_in_changes_between_members_as_percent_of_their_mean_size": 5.0}, "r²SCAN-D4 against ωB97M-V": {"on_each_member's_sign": {"agree": 4, "disagree": 0}, "on_each_pair's_order": {"agree": 6, "disagree": 0}, "mean_difference": -0.277, "mean_absolute_difference_as_percent_of_the_mean_size": 3.1, "mean_absolute_difference_in_changes_between_members_as_percent_of_their_mean_size": 31.4}, "B2GP-PLYP-D3(BJ) against ωB97M-V": {"on_each_member's_sign": {"agree": 4, "disagree": 0}, "on_each_pair's_order": {"agree": 5, "disagree": 1}, "mean_difference": -0.41, "mean_absolute_difference_as_percent_of_the_mean_size": 4.2, "mean_absolute_difference_in_changes_between_members_as_percent_of_their_mean_size": 58.7}, "CCSD(T) against ωB97M-V": {"on_each_member's_sign": {"agree": 4, "disagree": 0}, "on_each_pair's_order": {"agree": 6, "disagree": 0}, "mean_difference": -0.28, "mean_absolute_difference_as_percent_of_the_mean_size": 2.8, "mean_absolute_difference_in_changes_between_members_as_percent_of_their_mean_size": 35.7}}}, {"quantity": "the adiabatic ionisation energy, in eV", "methods_and_checks": ["Single points in PySCF, in a triple-zeta basis with diffuse functions (quadruple zeta for CCSD(T)), on ωB97X-D3(BJ) structures, with a shared spin–orbit shift and, unless the value is vertical, zero-point energy. A member may never have been made. Each ion has the lowest form that any start reached. Other isomers weren't searched for, and may lie lower. The check that follows covers only the members that are marked as within it. On 23 measured adiabatic ionisation energies of transition metals' compounds (small oxides, carbonyls, Cp compounds and three monofluorides), ωB97M-V is off by a mean of 0.22 eV (2.9%), which passes the limit of 5% that was set beforehand, as do its trends."], "members": [{"member": "OsF", "note": "The spin–orbit shift, which is only rough for a transition metal's ions, is 0.33 eV for this value.", "ωB97M-V": 8.92, "PBE0-D3(BJ)": 8.81, "r²SCAN-D4": 8.97, "B2GP-PLYP-D3(BJ)": 8.9, "CCSD(T)": 8.9}, {"member": "OsOF", "note": "The methods disagree on the spin of OsOF⁺: the triplet is lower in PBE0-D3(BJ) and r²SCAN-D4, by up to 0.13 eV. The relaxed OsOF⁺ is taken as the singlet in every method. In ωB97M-V, OsOF⁺ is a mixture of spins (⟨S²⟩ is 0.50, against 0.00 for a pure singlet), and no energy is corrected for that.", "ωB97M-V": 9.62, "PBE0-D3(BJ)": 9.53, "r²SCAN-D4": 9.3, "B2GP-PLYP-D3(BJ)": 9.5, "CCSD(T)": 9.55}, {"member": "OsO2F", "ωB97M-V": 10.31, "PBE0-D3(BJ)": 10.28, "r²SCAN-D4": 10.15, "B2GP-PLYP-D3(BJ)": 10.02, "CCSD(T)": 10.11}, {"member": "OsO3F", "note": "ωB97M-V is 0.39 eV from CCSD(T) for this value, so the main value is unsure.", "ωB97M-V": 9.74, "PBE0-D3(BJ)": 9.59, "r²SCAN-D4": 9.31, "B2GP-PLYP-D3(BJ)": 8.89, "CCSD(T)": 9.34}], "agreement": {"margin": 0.05, "all methods": {"on_each_member's_sign": {"agree": 4, "disagree": 0}, "on_each_pair's_order": {"agree": 4, "disagree": 1, "too_close_to_tell": 1}}, "PBE0-D3(BJ) against ωB97M-V": {"on_each_member's_sign": {"agree": 4, "disagree": 0}, "on_each_pair's_order": {"agree": 6, "disagree": 0}, "mean_difference": -0.095, "mean_absolute_difference_as_percent_of_the_mean_size": 1.0, "mean_absolute_difference_in_changes_between_members_as_percent_of_their_mean_size": 8.9}, "r²SCAN-D4 against ωB97M-V": {"on_each_member's_sign": {"agree": 4, "disagree": 0}, "on_each_pair's_order": {"agree": 5, "disagree": 0, "too_close_to_tell": 1}, "mean_difference": -0.215, "mean_absolute_difference_as_percent_of_the_mean_size": 2.5, "mean_absolute_difference_in_changes_between_members_as_percent_of_their_mean_size": 37.3}, "B2GP-PLYP-D3(BJ) against ωB97M-V": {"on_each_member's_sign": {"agree": 4, "disagree": 0}, "on_each_pair's_order": {"agree": 4, "disagree": 1, "too_close_to_tell": 1}, "mean_difference": -0.32, "mean_absolute_difference_as_percent_of_the_mean_size": 3.3, "mean_absolute_difference_in_changes_between_members_as_percent_of_their_mean_size": 62.0}, "CCSD(T) against ωB97M-V": {"on_each_member's_sign": {"agree": 4, "disagree": 0}, "on_each_pair's_order": {"agree": 5, "disagree": 1}, "mean_difference": -0.172, "mean_absolute_difference_as_percent_of_the_mean_size": 1.8, "mean_absolute_difference_in_changes_between_members_as_percent_of_their_mean_size": 29.6}}}, {"quantity": "the adiabatic electron affinity, in eV", "methods_and_checks": ["Single points in PySCF, in a triple-zeta basis with diffuse functions (quadruple zeta for CCSD(T)), on ωB97X-D3(BJ) structures, with a shared spin–orbit shift and, unless the value is vertical, zero-point energy. A member may never have been made. Each ion has the lowest form that any start reached. Other isomers weren't searched for, and may lie lower. The check that follows covers only the members that are marked as within it. On 36 measured adiabatic electron affinities of transition metals' compounds (mostly oxides and carbonyls, with only two halides), ωB97M-V is off by a mean of 0.20 eV (9.8%), which passes the limit of 12% that was set beforehand, as do its trends."], "members": [{"member": "OsF", "note": "The spin–orbit shift, which is only rough for a transition metal's ions, is 0.33 eV for this value.", "ωB97M-V": 1.6, "PBE0-D3(BJ)": 1.63, "r²SCAN-D4": 1.61, "B2GP-PLYP-D3(BJ)": 1.64, "CCSD(T)": 1.79}, {"member": "OsOF", "ωB97M-V": 2.61, "PBE0-D3(BJ)": 2.67, "r²SCAN-D4": 2.8, "B2GP-PLYP-D3(BJ)": 2.75, "CCSD(T)": 2.89}, {"member": "OsO2F", "ωB97M-V": 2.64, "PBE0-D3(BJ)": 2.48, "r²SCAN-D4": 2.29, "B2GP-PLYP-D3(BJ)": 2.45, "CCSD(T)": 2.6}, {"member": "OsO3F", "ωB97M-V": 3.24, "PBE0-D3(BJ)": 3.05, "r²SCAN-D4": 2.97, "B2GP-PLYP-D3(BJ)": 3.32, "CCSD(T)": 3.3}], "agreement": {"margin": 0.05, "all methods": {"on_each_member's_sign": {"agree": 4, "disagree": 0}, "on_each_pair's_order": {"agree": 5, "disagree": 0, "too_close_to_tell": 1}}, "PBE0-D3(BJ) against ωB97M-V": {"on_each_member's_sign": {"agree": 4, "disagree": 0}, "on_each_pair's_order": {"agree": 5, "disagree": 0, "too_close_to_tell": 1}, "mean_difference": -0.065, "mean_absolute_difference_as_percent_of_the_mean_size": 4.4, "mean_absolute_difference_in_changes_between_members_as_percent_of_their_mean_size": 19.0}, "r²SCAN-D4 against ωB97M-V": {"on_each_member's_sign": {"agree": 4, "disagree": 0}, "on_each_pair's_order": {"agree": 5, "disagree": 0, "too_close_to_tell": 1}, "mean_difference": -0.105, "mean_absolute_difference_as_percent_of_the_mean_size": 8.1, "mean_absolute_difference_in_changes_between_members_as_percent_of_their_mean_size": 38.4}, "B2GP-PLYP-D3(BJ) against ωB97M-V": {"on_each_member's_sign": {"agree": 4, "disagree": 0}, "on_each_pair's_order": {"agree": 5, "disagree": 0, "too_close_to_tell": 1}, "mean_difference": 0.0175, "mean_absolute_difference_as_percent_of_the_mean_size": 4.5, "mean_absolute_difference_in_changes_between_members_as_percent_of_their_mean_size": 20.8}, "CCSD(T) against ωB97M-V": {"on_each_member's_sign": {"agree": 4, "disagree": 0}, "on_each_pair's_order": {"agree": 5, "disagree": 0, "too_close_to_tell": 1}, "mean_difference": 0.122, "mean_absolute_difference_as_percent_of_the_mean_size": 5.6, "mean_absolute_difference_in_changes_between_members_as_percent_of_their_mean_size": 22.0}}}, {"quantity": "the peak of the total cross section for ionisation by electrons, in Å²", "methods_and_checks": ["The binary-encounter-Bethe (BEB) model, on PySCF's Hartree–Fock orbitals with its threshold moved to DFT's ionisation energy, or on G₀W₀'s levels from ωB97X-D3(BJ). Both have core potentials beyond Ne. On 1 measured peak cross section of a transition metal's compound, BEB on Hartree–Fock's levels is off by 0.30 Å² (2.0%), but that is too few to judge."], "members": [{"member": "OsF", "BEB on Hartree–Fock's levels": 6.31, "BEB on G₀W₀'s levels": 8.11}, {"member": "OsOF", "BEB on Hartree–Fock's levels": 7.06, "BEB on G₀W₀'s levels": 8.53}, {"member": "OsO2F", "BEB on Hartree–Fock's levels": 7.32, "BEB on G₀W₀'s levels": 8.85}, {"member": "OsO3F", "BEB on Hartree–Fock's levels": 8.14, "BEB on G₀W₀'s levels": 9.98}], "agreement": {"BEB on G₀W₀'s levels against BEB on Hartree–Fock's levels": {"on_each_member's_sign": {"agree": 4, "disagree": 0}, "on_each_pair's_order": {"agree": 6, "disagree": 0}, "mean_difference": 1.66, "mean_absolute_difference_as_percent_of_the_mean_size": 23.0, "mean_absolute_difference_in_changes_between_members_as_percent_of_their_mean_size": 24.0}}}, {"quantity": "the mean static electronic polarisability, in Å³", "methods_and_checks": ["ωB97M-V without its VV10 term, in PySCF, with all electrons in x2c-TZVPPall and diffuse functions. The polarisability is the electronic part alone, from the dipole in small static fields. The check that follows covers only the members that are marked as within it. On 16 measured polarisabilities (of hydrides, halides, three metallocenes and OsO4), ωB97M-V is off by a mean of 0.31 Å³ (3.6%), which passes the limit of 6% that was set beforehand, as do its trends."], "members": [{"member": "OsF", "ωB97M-V": 7.5}, {"member": "OsOF", "ωB97M-V": 5.87}, {"member": "OsO2F", "ωB97M-V": 6.25}, {"member": "OsO3F", "ωB97M-V": 7.01}]}]}